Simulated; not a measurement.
{"material": "amorphous SiO₂/largely crystalline HfO₂ with an oxide layer of 50% Mg and 50% Ti", "family": "dipole layers between amorphous silica and largely crystalline hafnia", "design": {"dopant": "Mg", "codopant": "Ti", "share": 50}, "added_cations_1e14_per_cm2": {"Mg": 3.63, "Ti": 3.63}, "method": "Learned potentials made this structure. NEP89 quenched the two films, and PET-MAD relaxed them, and then, with every mass set to 25 u, melted the middle of the stack at 5000 K, held it at 3200 K for 4.5 ps, cooled it to 1400 K in 9 ps and then to 100 K, and relaxed it. r²SCAN at 500 eV (PAW, Γ point, dipole correction) then relaxed it for up to 12 steps, towards 0.12 eV/Å. Atoms tagged 0 stayed where the potentials put them, and those tagged 2 moved as one body. The undoped stacks' and crystalline oxides' values were calculated beforehand in the DFT code, with the same PAW files. A threshold shift is the vacuum step of a blank, which is the same stack with a layer of HfO₂, less this stack's.", "check_against_measurements": "This method missed its check: for six elements, differences between mean shifts were 0.32 V off, where 0.25 was allowed and predicting no change gives 0.44. That supports a large change's direction, and not its size. The other quantities are unchecked. Measured with Ti alone, in other stacks: about +0.25 V for 1 nm of its oxide (Maeng et al., Applied Physics Letters 96, 082905, 2010).", "limits": "There is no silicon channel, gate metal or fixed charge, and the layer was put at the interface by hand. The potentials have no explicit long-range electrostatics. PET-MAD's energies favour large dipoles more than r²SCAN's do, so it probably exaggerates differences between layers. The slab's free faces can set its gap. The melt's height is fixed by an assumed volume for each oxide, which the added thickness mostly repeats.", "note": "This is one small glass. Its step scatters from glass to glass by 0.6 to 1.2 V, depending on the layer, so only the mean of many is a prediction. A state's shares are as the DFT code divides it among the atoms, and another division would give other shares.", "zero_of_the_shifts": "The blank only adds HfO₂ to HfO₂, which should shift nothing, yet its vacuum step lies 0.26 ± 0.05 V from that of the stack with no layer, for an unknown cause. So the zero of these shifts is unsure by about that much, and those from the blank were mostly more negative than the measured ones. This layer's mean shift is negative from the blank and positive from the stack with no layer, so the calculation doesn't show which way it moves a threshold.", "threshold_shift_of_all_cells_V": {"mean": -0.203, "standard_error": 0.084, "cells": 128, "mean_from_the_stack_with_no_layer": 0.062}, "r2SCAN": {"vacuum_step_hafnia_less_silica_eV": -2.329, "slab_gap_eV": 2.789, "highest_filled_state_shares": {"O": 0.96, "Si": 0.04, "Hf": 0.0, "Ti": 0.0, "Mg": 0.0}, "lowest_empty_state_shares": {"O": 0.21, "Si": 0.01, "Hf": 0.04, "Ti": 0.75, "Mg": 0.0}, "threshold_shift_V": 0.94, "largest_force_left_eV_per_angstrom": 0.271, "dopants": {"Mg": {"effective_coordination_number": 4.14, "oxygen_bond_angstrom": 2.005, "share_of_its_oxygens_on_Si": 0.15, "share_of_its_oxygens_on_Hf": 1.0}, "Ti": {"effective_coordination_number": 4.44, "oxygen_bond_angstrom": 1.884, "share_of_its_oxygens_on_Si": 0.41, "share_of_its_oxygens_on_Hf": 0.76}}, "Si_O_Si_bridges": 43, "oxygens_on_one_Si": 11, "O_O_bonds": 0}, "structure_from_the_learned_potentials": {"cell_angstrom": [10.5, 10.5, 28.0], "elements": "O O O Si O O Si Si O O O O O O Si O O Si Si O O O Si O O Si Si Si Si O O O Si Si O O O O O O O O O Si O Si O O O O O O Si Si Si O Si O Si O Si O O Si O Si Si O O O O O O O Hf O O O Hf O O O Hf O O O O Hf Hf Hf O Hf Hf Hf O Hf Hf O Hf O Hf Hf O O O Hf Hf O O O O O Hf O O O Hf O O O Hf Hf O Hf O Hf Hf O O O O O O O O O Hf O O O O O O O O O Ti O O Mg Mg Ti O Mg O O Mg Ti O O Ti O O O", "tags": "00101011101100111000011000001111010101111000110011001100011111110000110021212221121112122211212111211121221221111212221222212111111222112222121211111111111111111111", "positions_angstrom": [[1.993, 1.491, 8.674], [4.124, 2.274, 7.277], [3.952, 4.023, 14.183], [9.264, 4.665, 5.753], [8.704, 9.304, 10.092], [5.684, 2.677, 5.246], [4.467, 9.741, 9.419], [5.11, 1.044, 11.698], [7.845, 1.21, 9.78], [8.797, 4.752, 7.307], [5.824, 7.452, 12.857], [1.059, 5.651, 9.306], [2.145, 7.383, 7.737], [10.11, 0.345, 8.429], [6.367, 5.177, 10.24], [7.2, 6.542, 10.733], [3.033, 3.692, 9.576], [0.971, 0.713, 7.666], [4.201, 2.12, 5.671], [4.209, 0.537, 5.309], [8.827, 8.846, 5.762], [4.102, 2.296, 11.916], [8.61, 0.023, 9.025], [0.707, 1.694, 6.384], [6.186, 9.282, 5.742], [2.077, 8.446, 6.504], [9.853, 7.606, 6.072], [4.667, 9.713, 6.13], [6.476, 7.229, 14.405], [2.045, 8.593, 12.379], [0.477, 7.202, 14.185], [6.59, 4.815, 8.677], [0.854, 7.152, 8.702], [9.547, 6.788, 13.373], [7.365, 2.613, 7.376], [6.572, 3.775, 11.028], [4.688, 10.034, 7.718], [2.912, 9.574, 9.99], [2.565, 5.162, 11.594], [0.85, 8.088, 9.975], [4.843, 10.376, 12.785], [10.065, 7.369, 7.698], [2.804, 2.816, 5.098], [7.881, 3.848, 8.294], [4.974, 0.601, 10.13], [7.704, 2.545, 10.746], [1.689, 9.894, 7.109], [1.978, 3.761, 7.375], [1.668, 3.211, 13.329], [4.954, 5.9, 10.73], [3.549, 8.567, 5.829], [7.71, 10.076, 7.766], [1.623, 9.154, 10.904], [1.808, 4.596, 10.261], [2.926, 2.761, 8.244], [8.186, 3.61, 5.08], [1.425, 3.113, 5.99], [5.29, 8.508, 10.202], [9.393, 9.319, 11.564], [8.542, 10.087, 12.668], [5.78, 7.281, 11.199], [8.861, 2.576, 11.913], [6.657, 1.54, 11.889], [1.47, 8.524, 13.915], [9.304, 6.249, 5.336], [7.235, 2.443, 5.754], [7.643, 9.903, 6.155], [7.726, 0.898, 5.463], [8.603, 3.481, 9.643], [0.656, 3.631, 10.929], [0.268, 4.088, 5.419], [0.856, 7.983, 5.521], [8.395, 4.937, 22.868], [9.236, 8.446, 19.205], [1.851, 3.184, 22.492], [9.552, 4.983, 19.332], [8.393, 1.438, 22.864], [0.38, 10.186, 21.107], [9.766, 8.435, 21.393], [1.774, 1.331, 18.874], [0.867, 1.868, 16.237], [0.378, 3.187, 21.105], [0.081, 8.263, 17.633], [1.437, 6.874, 17.154], [7.29, 1.705, 18.0], [3.102, 10.192, 20.909], [4.306, 8.383, 19.137], [1.852, 10.185, 22.494], [1.852, 6.684, 22.488], [7.102, 6.685, 22.496], [1.722, 4.777, 18.692], [2.727, 3.055, 18.848], [4.518, 8.437, 21.39], [2.92, 10.237, 18.84], [3.146, 8.437, 22.86], [8.435, 10.453, 18.616], [8.212, 6.479, 18.83], [9.819, 10.048, 17.183], [7.099, 3.184, 22.493], [9.76, 5.186, 13.057], [8.488, 3.261, 18.782], [4.293, 10.088, 14.671], [0.703, 1.436, 22.92], [9.378, 6.694, 17.261], [3.146, 4.934, 22.858], [9.766, 1.435, 21.393], [2.358, 2.851, 15.319], [5.955, 8.439, 22.92], [5.628, 3.184, 21.102], [5.806, 8.433, 15.373], [9.476, 1.503, 19.317], [5.666, 0.845, 15.47], [5.339, 1.533, 17.248], [3.104, 6.687, 20.904], [7.044, 4.77, 18.745], [5.63, 6.687, 21.106], [4.513, 1.434, 21.393], [0.705, 4.938, 22.918], [0.608, 9.74, 14.548], [8.354, 10.186, 20.909], [7.101, 10.185, 22.492], [9.764, 4.936, 21.393], [8.396, 8.435, 22.866], [5.54, 5.265, 17.426], [0.705, 8.433, 22.919], [2.779, 6.578, 18.703], [8.101, 1.389, 13.463], [4.284, 4.947, 19.097], [6.5, 7.058, 17.844], [9.228, 3.68, 17.043], [8.129, 7.098, 14.185], [8.352, 6.685, 20.91], [0.38, 6.685, 21.098], [5.954, 4.935, 22.917], [4.384, 1.395, 19.208], [1.667, 4.65, 15.786], [4.517, 4.935, 21.388], [5.952, 1.435, 22.919], [3.099, 3.181, 20.905], [3.145, 1.437, 22.868], [3.996, 6.61, 17.069], [8.35, 3.189, 20.908], [1.657, 8.623, 18.889], [5.632, 10.186, 21.1], [6.029, 5.866, 15.215], [9.601, 7.777, 12.088], [3.238, 3.744, 12.55], [3.586, 2.728, 17.048], [2.838, 8.294, 14.783], [2.519, 6.421, 15.583], [0.259, 5.024, 17.157], [10.348, 0.755, 15.317], [5.987, 3.467, 16.58], [5.832, 4.033, 14.585], [6.598, 9.716, 18.026], [2.998, 0.988, 14.701], [7.892, 2.718, 16.016], [5.377, 8.557, 17.473], [4.054, 10.052, 17.106], [8.516, 0.913, 15.444], [10.39, 3.5, 12.566], [7.372, 3.073, 14.212], [0.356, 10.103, 11.322], [10.105, 1.905, 13.822]]}, "structure_after_r2SCAN": {"cell_angstrom": [10.5, 10.5, 28.0], "elements": "O O O Si O O Si Si O O O O O O Si O O Si Si O O O Si O O Si Si Si Si O O O Si Si O O O O O O O O O Si O Si O O O O O O Si Si Si O Si O Si O Si O O Si O Si Si O O O O O O O Hf O O O Hf O O O Hf O O O O Hf Hf Hf O Hf Hf Hf O Hf Hf O Hf O Hf Hf O O O Hf Hf O O O O O Hf O O O Hf O O O Hf Hf O Hf O Hf Hf O O O O O O O O O Hf O O O O O O O O O Ti O O Mg Mg Ti O Mg O O Mg Ti O O Ti O O O", "tags": "00101011101100111000011000001111010101111000110011001100011111110000110021212221121112122211212111211121221221111212221222212111111222112222121211111111111111111111", "positions_angstrom": [[1.993, 1.491, 8.674], [4.124, 2.274, 7.277], [4.613, 4.197, 13.71], [9.264, 4.665, 5.753], [8.731, 9.4, 10.155], [5.684, 2.677, 5.246], [4.617, 9.79, 9.369], [5.414, 1.148, 11.523], [7.927, 1.312, 9.722], [8.797, 4.752, 7.307], [6.409, 7.745, 12.667], [0.981, 5.633, 9.243], [2.145, 7.383, 7.737], [10.11, 0.345, 8.429], [6.646, 5.219, 10.341], [7.433, 6.673, 10.448], [3.129, 3.751, 9.525], [0.971, 0.713, 7.666], [4.201, 2.12, 5.671], [4.209, 0.537, 5.309], [8.827, 8.846, 5.762], [4.408, 2.408, 11.632], [8.617, 0.061, 9.013], [0.707, 1.694, 6.384], [6.186, 9.282, 5.742], [2.077, 8.446, 6.504], [9.853, 7.606, 6.072], [4.667, 9.713, 6.13], [7.084, 7.467, 14.158], [2.307, 8.89, 12.307], [1.005, 7.299, 13.971], [6.567, 4.696, 8.811], [0.854, 7.152, 8.702], [10.08, 6.861, 13.218], [7.365, 2.613, 7.376], [7.042, 3.966, 11.281], [4.688, 10.034, 7.718], [3.078, 9.702, 9.924], [2.688, 5.368, 11.37], [1.061, 8.101, 9.958], [5.14, 10.434, 12.543], [10.065, 7.369, 7.698], [2.804, 2.816, 5.098], [7.881, 3.848, 8.294], [5.276, 0.623, 9.993], [8.009, 2.601, 10.772], [1.689, 9.894, 7.109], [1.978, 3.761, 7.375], [2.198, 3.42, 13.132], [5.288, 5.913, 11.024], [3.549, 8.567, 5.829], [7.71, 10.076, 7.766], [1.795, 9.262, 10.808], [1.878, 4.673, 10.156], [2.926, 2.761, 8.244], [8.186, 3.61, 5.08], [1.425, 3.113, 5.99], [5.414, 8.51, 10.105], [9.609, 9.407, 11.525], [8.883, 10.125, 12.765], [6.094, 7.406, 11.088], [9.268, 2.403, 11.787], [6.932, 1.652, 11.897], [2.036, 8.585, 13.863], [9.304, 6.249, 5.336], [7.235, 2.443, 5.754], [7.643, 9.903, 6.155], [7.726, 0.898, 5.463], [8.75, 3.545, 9.584], [0.863, 3.588, 10.829], [0.268, 4.088, 5.419], [0.856, 7.983, 5.521], [9.447, 5.384, 22.466], [10.254, 8.865, 18.787], [2.903, 3.631, 22.09], [10.592, 5.449, 18.927], [9.445, 1.885, 22.462], [1.432, 10.633, 20.705], [10.818, 8.882, 20.991], [2.801, 1.829, 18.514], [1.545, 2.258, 15.85], [1.43, 3.634, 20.703], [1.085, 8.739, 17.039], [2.419, 7.229, 16.788], [8.195, 2.178, 17.845], [4.155, 10.639, 20.507], [5.322, 8.846, 18.807], [2.904, 10.632, 22.092], [2.904, 7.131, 22.086], [8.155, 7.132, 22.094], [2.773, 5.235, 18.429], [3.82, 3.52, 18.416], [5.57, 8.884, 20.988], [3.893, 10.716, 18.456], [4.198, 8.884, 22.458], [9.354, 10.92, 18.309], [9.273, 6.955, 18.41], [10.744, 10.574, 16.968], [8.151, 3.632, 22.091], [10.252, 5.262, 12.915], [9.506, 3.688, 18.408], [4.944, 10.26, 14.471], [1.755, 1.883, 22.518], [10.373, 7.168, 16.811], [4.198, 5.382, 22.456], [10.818, 1.882, 20.991], [3.17, 3.09, 14.978], [7.007, 8.886, 22.518], [6.68, 3.631, 20.7], [6.543, 8.716, 15.117], [10.498, 1.948, 18.938], [6.53, 1.136, 14.886], [6.396, 1.84, 16.817], [4.156, 7.134, 20.502], [8.086, 5.216, 18.337], [6.682, 7.134, 20.704], [5.565, 1.882, 20.991], [1.757, 5.385, 22.516], [1.321, 9.63, 14.95], [9.406, 10.633, 20.507], [8.153, 10.632, 22.09], [10.816, 5.383, 20.991], [9.448, 8.882, 22.464], [6.54, 5.612, 17.1], [1.757, 8.88, 22.517], [3.715, 7.062, 18.362], [8.407, 1.433, 13.519], [5.331, 5.282, 18.727], [7.517, 7.467, 17.447], [10.234, 4.18, 16.678], [8.702, 7.192, 14.089], [9.404, 7.132, 20.508], [1.432, 7.132, 20.696], [7.006, 5.382, 22.515], [5.423, 1.814, 18.788], [2.738, 4.897, 15.659], [5.569, 5.382, 20.986], [7.004, 1.882, 22.517], [4.151, 3.628, 20.503], [4.197, 1.884, 22.466], [5.005, 7.055, 16.834], [9.402, 3.636, 20.506], [2.658, 9.092, 18.384], [6.684, 10.634, 20.698], [6.5, 6.106, 14.873], [9.924, 7.855, 11.954], [3.679, 3.991, 12.164], [4.584, 2.976, 16.609], [3.556, 8.389, 14.454], [3.682, 6.594, 15.342], [1.27, 5.473, 16.871], [11.023, 1.009, 15.194], [6.962, 3.805, 16.22], [6.54, 4.276, 14.073], [7.526, 10.213, 17.57], [3.634, 1.121, 14.583], [8.9, 3.374, 15.611], [6.345, 8.921, 17.164], [5.015, 10.42, 16.729], [9.18, 1.357, 15.468], [10.731, 3.478, 12.49], [8.192, 3.393, 13.87], [0.517, 10.209, 11.162], [10.665, 1.845, 13.587]]}, "run_times": ["melt and quench of 2 cells with the learned potential PET-MAD, 64 runs (164 atoms): 3,174 to 5,339 s each on 4 vCPUs (AMD EPYC, Intel Xeon).", "r²SCAN relaxation, 128 runs (164 atoms): 105 to 850 s each on 16 vCPUs (AMD EPYC, Intel Xeon).", "HSE06 single point, 4 runs (164 atoms): 424 to 1,184 s each on 16 vCPUs (AMD EPYC, Intel Xeon)."]}